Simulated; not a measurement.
{"formula": "La3Ni7Pd2", "space_group": "R-3m", "property": "optical response and colour of a metal", "method": {"name": "r²SCAN", "program": "dft", "known_error": "In our tests on 21 metals, its reflectance near 633 nm missed the measured one by 4 percentage points in the median, but by 19 to 28 in copper, TiN and AuAl₂, and in an earlier test by 38 in VN."}, "notes": ["The spectrum is that of independent particles, without local fields or spin–orbit coupling. The free electrons' damping isn't calculated, but taken as 0.1 eV. The transitions between bands are smeared by 0.1 eV, and their lifetimes, which would smooth peaks and dips, are left out.", "A reflectance is a flat surface's at normal incidence, and the colour is that of its mirror reflection in daylight. They and ε are means over polarisations. The film is free-standing and has that mean ε, and the sunlight is AM1.5G. The sphere is far smaller than the wavelength, and a value for a range is a mean over photon energy.", "r²SCAN misplaces the f levels of La, so the transitions from or to them are unreliable.", "The lowest plasmon is taken as the first energy at which ε₁ rises through zero with an ε₂ under 2, or under 5 if that zero is sharp. The strongest peak of energy loss can lie far higher. Over 8 eV ε₁ often grazes zero, so the plasmon can be many eV wide, and another zero could have counted. Its energy hasn't been tested against measurement."], "structure": {"cell": {"a": 5.096, "c": 25.5}, "sites": [["La", "3a", 0, 0, 0], ["La", "6c", 0, 0, 0.1378], ["Ni", "3b", 0, 0, 0.5], ["Ni", "18h", 0.1656, 0.8344, 0.4188], ["Pd", "6c", 0, 0, 0.3322]], "relaxed_in": "r²SCAN", "starting_structure": "a calculated one from the Alexandria database"}, "values": {"unscreened_plasma_energy_of_free_electrons_eV": 2.32, "least_unscreened_plasma_energy_over_polarisations_eV": 2.04, "polarisation_of_plasmon_and_onset": "across c", "lowest_plasmon_eV": 10.85, "interband_onset_eV": null, "reflectance_percent": {"450 nm": 54, "550 nm": 58, "633 nm": 56, "650 nm": 56}, "permittivity_at_633_nm": {"ε1": 2.2, "ε2": 25}, "interband_ε2": {"0.5 eV": 62, "0.75 eV": 43, "1 eV": 47, "1.25 eV": 39, "1.5 eV": 32, "2 eV": 25, "3 eV": 16, "5 eV": 7.6}, "colour_CIELAB": {"L*": 80, "a*": -1, "b*": 3, "C*": 3}, "sunlight_absorbed_by_an_opaque_piece_percent": 41, "daylight_through_a_10_nm_film_percent": 19, "width_of_hyperbolic_range_eV": 0.0, "absorption_of_a_small_sphere_in_water_um2_per_um3": {"400 to 700 nm": 13, "700 to 1350 nm": 3.9}, "mean_interband_ε2_from_800_to_2500_nm": 43}, "ground_state": {"method": "r²SCAN", "program": "dft", "energy_above_hull_meV_per_atom": 70, "magnetic_order": "none"}, "notes_on_the_results": {"notes": ["The free electrons' plasma energy is 2.32 eV (2.4 across c and 2.0 along c). The plasmon is given for light polarised across c, where the crystal conducts best. That polarisation's ε₁ first rises through zero at 0.32 eV, but with an ε₂ of 84 that is too damped to count as a plasmon. The lowest zero that is sharp, or has little loss, is the plasmon at 10.85 eV.", "For light polarised across c, the ε₂ of the transitions between bands is already over 1 at 0.3 eV, the lowest energy that is looked at, so no onset is given. A clear window, in which it stays under 1 just above the plasmon, is looked for only where the plasmon lies under 5 eV.", "At 633 nm, by axis, ε is 4.0 + 26i across c and −1.3 + 23i along c.", "The absorption of a small sphere of it in water has no strong, clear peak between 0.5 and 5 eV, but rises to 72 μm² per μm³ by 5 eV. The sphere's plasmon needs ε₁ near −3.5 and a small ε₂.", "From 1.17 eV to 2.18 eV, ε₁ is negative for one polarisation and positive for another, and that is the widest of several such stretches. But to count as hyperbolic it has to be larger in size than ε₂ in both, and no such range is 0.05 eV wide. Within that stretch it comes nearest at 1.40 eV, where ε is 9.6 + 32i across c and −11 + 34i along c."]}, "run_times": {"this_property": ["r²SCAN single point with independent-particle optics (12 atoms, 392 k-points, 238 bands, k·p interpolation between the k-points): 6.0 min on 4 vCPUs (Intel Xeon)."]}}